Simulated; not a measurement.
{"formula": "LiSr2Pb2", "space_group": "C2/m", "property": "band gap", "method": {"name": "HSE06, without phonons or spin–orbit coupling", "program": "dft", "known_error": "In our tests HSE06 closed several narrow gaps, of up to 0.3 eV, and an optical one of 0.75 eV. A zero can also be false where the real crystal has a lower symmetry."}, "structure": {"cell": {"a": 12.213, "b": 4.962, "c": 12.078, "beta": 117.96}, "sites": [["Li", "4i", 0.2237, 0, 0.3622], ["Sr", "4i", 0.3164, 0, 0.8982], ["Sr", "4i", 0.4845, 0, 0.6637], ["Pb", "4i", 0.0162, 0, 0.8788], ["Pb", "4i", 0.1424, 0, 0.5717]], "relaxed_in": "r²SCAN", "starting_structure": "a calculated one from the Alexandria database"}, "values": {"band_gap_eV": 0.0, "band_gap_with_spin_orbit_eV": null}, "ground_state": {"method": "r²SCAN", "program": "dft", "energy_above_hull_meV_per_atom": 10, "band_gap_eV": 0.0, "band_gap_with_spin_orbit_eV": 0.0, "magnetic_order": "none"}, "notes_on_the_results": {"notes": ["HSE06 with spin–orbit coupling wasn't run, since so plain a metal would have no gap with it either."]}, "run_times": {"this_property": ["HSE06 single point with band energies (10 atoms, 64 k-points, bands at 8 k-points): 44 s on 16 vCPUs (Intel Xeon)."]}}